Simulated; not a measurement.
{"material": "amorphous Hf₂La₂O₇ on GaN", "family": "amorphous insulators on GaN and silicon carbide", "design": {"channel": "GaN", "host": "Hf", "guest": "La", "share": 0.5, "nitrogen": 0}, "what": "one periodic stack of amorphous Hf₂La₂O₇ and GaN(0001), with two interfaces", "formula": "Ga120Hf18La18H18N120O72", "method": "Quenched from the melt with the learned potential PET-MAD, and partly relaxed in r²SCAN with the channel's inner planes held. The barriers use this stack's line-up, HSE06 edges for the channel, and dielectric-dependent PBE0 edges for the vibrating glass. The channel is two mirrored halves, whose backs are capped with hydrogen and face each other across a gap.", "check_against_measurements": {"summary": "Barriers for holes were compared with 18 photoemission values from three groups, mostly of simple oxides on GaN. A change of insulator within one group's values was 0.63 eV off, against 1.03 eV for predicting no change, but among the metal oxides alone it was hardly better than predicting no change. Barriers for electrons failed the same check (1.6 eV off, no better than no change), and oxynitrides, the interface's own dipole and the other properties are unchecked.", "properties": {"barrier for holes": {"bar": "missed, with an error in a change of 0.63 eV, where 0.5 was allowed and predicting no change gives 1.03", "least_change_taken_as_resolved": "0.65 eV"}}, "failed": {"barrier for electrons": "an error in a change of 1.63 eV, against a bar of 0.50 and 1.60 for predicting no change"}}, "known_limit": "Against 12 measured cases on GaN and SiC, ten of this method's conduction edges were within about 0.8 eV, as often high as low. MgO's was about 3 eV too low, and that of an oxide of Al and Ti 1.5 eV too high. So a change in the barrier for electrons between insulators was no better than predicting none.", "caveats": ["By our own rule, a cell is partly crystallised if its cations' strongest Bragg peak is over half a perfect crystal's. Glassy ones have 0.15 to 0.4 of it, and some lie between.", "The hybrid's gaps of these glasses can miss those of real films by about 2 eV either way. Silica's is 9.9 eV against a measured 8.9 (Afanas'ev and Stesmans, 2000), and MgO's barriers on GaN are 2.3 eV for holes and 0.1 for electrons, against a measured 1.2 and 2.8 (Supardan and colleagues, 2019)."], "against_photoemission": "This very pair wasn't compared. In the check's HfO₂ on GaN, the barrier for holes is 0.31 eV above the median of 2 series of measurements (whose values span 1.3 eV). In the check's La₂O₃ on GaN, the barrier for holes is 0.97 eV below one group's measured value. This design may miss by another amount.", "quench_ps": 13.8, "partly_crystallised": false, "strongest_bragg_peak_of_the_cations": 0.292, "barriers_ev": {"electrons": 1.875, "holes": 0.737}, "r2scan_gap_at_one_k_point_ev": 2.419, "largest_force_left_ev_angstrom": 0.109, "structure_from_learned_potential": {"lattice_angstrom": [[9.567, 5.524, 0.0], [-9.567, 5.524, 0.0], [0.0, 0.0, 46.363]], "sites_fractional": [["Ga", 0.0018, 0.4938, 0.6034], ["Ga", 0.176, 0.8324, 0.6043], ["Ga", 0.9971, 0.9967, 0.6048], ["Ga", 0.1653, 0.3299, 0.6053], ["Ga", 0.3339, 0.6659, 0.5966], ["Ga", 0.3282, 0.161, 0.6043], ["Ga", 0.507, 0.492, 0.6079], ["Ga", 0.6576, 0.8252, 0.6087], ["Ga", 0.5034, 0.0087, 0.6057], ["Ga", 0.6809, 0.3341, 0.6048], ["Ga", 0.8395, 0.6673, 0.6077], ["Ga", 0.8328, 0.1593, 0.6066], ["N", 0.1656, 0.6614, 0.5892], ["N", 0.3348, 0.9997, 0.5904], ["N", 0.1646, 0.1647, 0.5907], ["N", 0.3385, 0.4985, 0.5928], ["N", 0.4995, 0.8366, 0.5918], ["N", 0.5042, 0.3259, 0.5925], ["N", 0.669, 0.6638, 0.5938], ["N", 0.826, 0.99, 0.5923], ["N", 0.6727, 0.1657, 0.5907], ["N", 0.8394, 0.504, 0.591], ["N", 0.0057, 0.8329, 0.5924], ["N", 0.9992, 0.3265, 0.591], ["Ga", 0.1647, 0.6661, 0.5474], ["Ga", 0.3338, 0.0002, 0.5487], ["Ga", 0.1661, 0.1659, 0.5489], ["Ga", 0.3342, 0.4974, 0.5488], ["Ga", 0.503, 0.8366, 0.5487], ["Ga", 0.5009, 0.3322, 0.5497], ["Ga", 0.6675, 0.6667, 0.5506], ["Ga", 0.832, 0.9989, 0.5499], ["Ga", 0.668, 0.167, 0.5491], ["Ga", 0.8336, 0.501, 0.549], ["Ga", 0.0002, 0.833, 0.5497], ["Ga", 0.9992, 0.3316, 0.5491], ["N", 0.0, 0.5, 0.5353], ["N", 0.1667, 0.8333, 0.5353], ["N", 0.0, 0.0, 0.5353], ["N", 0.1667, 0.3333, 0.5353], ["N", 0.3333, 0.6667, 0.5353], ["N", 0.3333, 0.1667, 0.5353], ["N", 0.5, 0.5, 0.5353], ["N", 0.6667, 0.8333, 0.5353], ["N", 0.5, 0.0, 0.5353], ["N", 0.6667, 0.3333, 0.5353], ["N", 0.8333, 0.6667, 0.5353], ["N", 0.8333, 0.1667, 0.5353], ["Ga", 0.0, 0.5, 0.4931], ["Ga", 0.1667, 0.8333, 0.4931], ["Ga", 0.0, 0.0, 0.4931], ["Ga", 0.1667, 0.3333, 0.4931], ["Ga", 0.3333, 0.6667, 0.4931], ["Ga", 0.3333, 0.1667, 0.4931], ["Ga", 0.5, 0.5, 0.4931], ["Ga", 0.6667, 0.8333, 0.4931], ["Ga", 0.5, 0.0, 0.4931], ["Ga", 0.6667, 0.3333, 0.4931], ["Ga", 0.8333, 0.6667, 0.4931], ["Ga", 0.8333, 0.1667, 0.4931], ["N", 0.1667, 0.6667, 0.4793], ["N", 0.3333, 1.0, 0.4793], ["N", 0.1667, 0.1667, 0.4793], ["N", 0.3333, 0.5, 0.4793], ["N", 0.5, 0.8333, 0.4793], ["N", 0.5, 0.3333, 0.4793], ["N", 0.6667, 0.6667, 0.4793], ["N", 0.8333, 1.0, 0.4793], ["N", 0.6667, 0.1667, 0.4793], ["N", 0.8333, 0.5, 0.4793], ["N", 0.0, 0.8333, 0.4793], ["N", 1.0, 0.3333, 0.4793], ["Ga", 0.1667, 0.6667, 0.4371], ["Ga", 0.3333, 1.0, 0.4371], ["Ga", 0.1667, 0.1667, 0.4371], ["Ga", 0.3333, 0.5, 0.4371], ["Ga", 0.5, 0.8333, 0.4371], ["Ga", 0.5, 0.3333, 0.4371], ["Ga", 0.6667, 0.6667, 0.4371], ["Ga", 0.8333, 1.0, 0.4371], ["Ga", 0.6667, 0.1667, 0.4371], ["Ga", 0.8333, 0.5, 0.4371], ["Ga", 0.0, 0.8333, 0.4371], ["Ga", 1.0, 0.3333, 0.4371], ["N", 0.0, 0.5, 0.4233], ["N", 0.1667, 0.8333, 0.4233], ["N", 0.0, 0.0, 0.4233], ["N", 0.1667, 0.3333, 0.4233], ["N", 0.3333, 0.6667, 0.4233], ["N", 0.3333, 0.1667, 0.4233], ["N", 0.5, 0.5, 0.4233], ["N", 0.6667, 0.8333, 0.4233], ["N", 0.5, 0.0, 0.4233], ["N", 0.6667, 0.3333, 0.4233], ["N", 0.8333, 0.6667, 0.4233], ["N", 0.8333, 0.1667, 0.4233], ["Ga", 0.0, 0.5, 0.3811], ["Ga", 0.1667, 0.8333, 0.3811], ["Ga", 0.0, 0.0, 0.3811], ["Ga", 0.1667, 0.3333, 0.3811], ["Ga", 0.3333, 0.6667, 0.3811], ["Ga", 0.3333, 0.1667, 0.3811], ["Ga", 0.5, 0.5, 0.3811], ["Ga", 0.6667, 0.8333, 0.3811], ["Ga", 0.5, 0.0, 0.3811], ["Ga", 0.6667, 0.3333, 0.3811], ["Ga", 0.8333, 0.6667, 0.3811], ["Ga", 0.8333, 0.1667, 0.3811], ["N", 0.1667, 0.6667, 0.3673], ["N", 0.3333, 1.0, 0.3673], ["N", 0.1667, 0.1667, 0.3673], ["N", 0.3333, 0.5, 0.3673], ["N", 0.5, 0.8333, 0.3673], ["N", 0.5, 0.3333, 0.3673], ["N", 0.6667, 0.6667, 0.3673], ["N", 0.8333, 1.0, 0.3673], ["N", 0.6667, 0.1667, 0.3673], ["N", 0.8333, 0.5, 0.3673], ["N", 0.0, 0.8333, 0.3673], ["N", 1.0, 0.3333, 0.3673], ["H", 0.3333, 1.0, 0.3453], ["H", 0.1667, 0.1667, 0.3453], ["H", 0.3333, 0.5, 0.3453], ["H", 0.5, 0.8333, 0.3453], ["H", 0.6667, 0.6667, 0.3453], ["H", 0.6667, 0.1667, 0.3453], ["H", 0.8333, 0.5, 0.3453], ["H", 0.0, 0.8333, 0.3453], ["H", 1.0, 0.3333, 0.3453], ["Ga", 0.9964, 0.5034, 0.0008], ["Ga", 0.1581, 0.8313, 0.0008], ["Ga", 0.9963, 0.0026, 0.9973], ["Ga", 0.1656, 0.3324, 0.9979], ["Ga", 0.3302, 0.6718, 0.0008], ["Ga", 0.3313, 0.1624, 0.9988], ["Ga", 0.4965, 0.4979, 0.0087], ["Ga", 0.6591, 0.8264, 0.9974], ["Ga", 0.5064, 0.0008, 0.9983], ["Ga", 0.6677, 0.3324, 0.9988], ["Ga", 0.8268, 0.6622, 0.0025], ["Ga", 0.8333, 0.1701, 0.9995], ["N", 0.1626, 0.6676, 0.0147], ["N", 0.3329, 0.9971, 0.0124], ["N", 0.1657, 0.1669, 0.0127], ["N", 0.3294, 0.5005, 0.0134], ["N", 0.4994, 0.8317, 0.0138], ["N", 0.4979, 0.33, 0.0131], ["N", 0.662, 0.6659, 0.0152], ["N", 0.8276, 0.9974, 0.0117], ["N", 0.6665, 0.1674, 0.0141], ["N", 0.829, 0.4972, 0.0154], ["N", 0.9931, 0.8359, 0.0136], ["N", 0.0033, 0.3372, 0.013], ["Ga", 0.1657, 0.6668, 0.0564], ["Ga", 0.334, 0.9993, 0.0552], ["Ga", 0.1662, 0.1664, 0.0552], ["Ga", 0.3302, 0.4999, 0.0567], ["Ga", 0.5008, 0.8339, 0.0556], ["Ga", 0.5002, 0.3304, 0.0565], ["Ga", 0.6681, 0.6692, 0.0573], ["Ga", 0.8327, 0.9996, 0.0548], ["Ga", 0.6667, 0.1663, 0.0557], ["Ga", 0.8328, 0.4989, 0.0566], ["Ga", 0.9997, 0.8348, 0.0559], ["Ga", 0.0004, 0.3337, 0.0555], ["N", 0.0, 0.5, 0.0698], ["N", 0.1667, 0.8333, 0.0698], ["N", 0.0, 0.0, 0.0698], ["N", 0.1667, 0.3333, 0.0698], ["N", 0.3333, 0.6667, 0.0698], ["N", 0.3333, 0.1667, 0.0698], ["N", 0.5, 0.5, 0.0698], ["N", 0.6667, 0.8333, 0.0698], ["N", 0.5, 0.0, 0.0698], ["N", 0.6667, 0.3333, 0.0698], ["N", 0.8333, 0.6667, 0.0698], ["N", 0.8333, 0.1667, 0.0698], ["Ga", 0.0, 0.5, 0.112], ["Ga", 0.1667, 0.8333, 0.112], ["Ga", 0.0, 0.0, 0.112], ["Ga", 0.1667, 0.3333, 0.112], ["Ga", 0.3333, 0.6667, 0.112], ["Ga", 0.3333, 0.1667, 0.112], ["Ga", 0.5, 0.5, 0.112], ["Ga", 0.6667, 0.8333, 0.112], ["Ga", 0.5, 0.0, 0.112], ["Ga", 0.6667, 0.3333, 0.112], ["Ga", 0.8333, 0.6667, 0.112], ["Ga", 0.8333, 0.1667, 0.112], ["N", 0.1667, 0.6667, 0.1258], ["N", 0.3333, 1.0, 0.1258], ["N", 0.1667, 0.1667, 0.1258], ["N", 0.3333, 0.5, 0.1258], ["N", 0.5, 0.8333, 0.1258], ["N", 0.5, 0.3333, 0.1258], ["N", 0.6667, 0.6667, 0.1258], ["N", 0.8333, 1.0, 0.1258], ["N", 0.6667, 0.1667, 0.1258], ["N", 0.8333, 0.5, 0.1258], ["N", 0.0, 0.8333, 0.1258], ["N", 1.0, 0.3333, 0.1258], ["Ga", 0.1667, 0.6667, 0.1681], ["Ga", 0.3333, 1.0, 0.1681], ["Ga", 0.1667, 0.1667, 0.1681], ["Ga", 0.3333, 0.5, 0.1681], ["Ga", 0.5, 0.8333, 0.1681], ["Ga", 0.5, 0.3333, 0.1681], ["Ga", 0.6667, 0.6667, 0.1681], ["Ga", 0.8333, 1.0, 0.1681], ["Ga", 0.6667, 0.1667, 0.1681], ["Ga", 0.8333, 0.5, 0.1681], ["Ga", 0.0, 0.8333, 0.1681], ["Ga", 1.0, 0.3333, 0.1681], ["N", 0.0, 0.5, 0.1819], ["N", 0.1667, 0.8333, 0.1819], ["N", 0.0, 0.0, 0.1819], ["N", 0.1667, 0.3333, 0.1819], ["N", 0.3333, 0.6667, 0.1819], ["N", 0.3333, 0.1667, 0.1819], ["N", 0.5, 0.5, 0.1819], ["N", 0.6667, 0.8333, 0.1819], ["N", 0.5, 0.0, 0.1819], ["N", 0.6667, 0.3333, 0.1819], ["N", 0.8333, 0.6667, 0.1819], ["N", 0.8333, 0.1667, 0.1819], ["Ga", 0.0, 0.5, 0.2241], ["Ga", 0.1667, 0.8333, 0.2241], ["Ga", 0.0, 0.0, 0.2241], ["Ga", 0.1667, 0.3333, 0.2241], ["Ga", 0.3333, 0.6667, 0.2241], ["Ga", 0.3333, 0.1667, 0.2241], ["Ga", 0.5, 0.5, 0.2241], ["Ga", 0.6667, 0.8333, 0.2241], ["Ga", 0.5, 0.0, 0.2241], ["Ga", 0.6667, 0.3333, 0.2241], ["Ga", 0.8333, 0.6667, 0.2241], ["Ga", 0.8333, 0.1667, 0.2241], ["N", 0.1667, 0.6667, 0.2379], ["N", 0.3333, 1.0, 0.2379], ["N", 0.1667, 0.1667, 0.2379], ["N", 0.3333, 0.5, 0.2379], ["N", 0.5, 0.8333, 0.2379], ["N", 0.5, 0.3333, 0.2379], ["N", 0.6667, 0.6667, 0.2379], ["N", 0.8333, 1.0, 0.2379], ["N", 0.6667, 0.1667, 0.2379], ["N", 0.8333, 0.5, 0.2379], ["N", 0.0, 0.8333, 0.2379], ["N", 1.0, 0.3333, 0.2379], ["H", 0.3333, 1.0, 0.2599], ["H", 0.1667, 0.1667, 0.2599], ["H", 0.3333, 0.5, 0.2599], ["H", 0.5, 0.8333, 0.2599], ["H", 0.6667, 0.6667, 0.2599], ["H", 0.6667, 0.1667, 0.2599], ["H", 0.8333, 0.5, 0.2599], ["H", 0.0, 0.8333, 0.2599], ["H", 1.0, 0.3333, 0.2599], ["O", 0.3245, 0.153, 0.9589], ["O", 0.4552, 0.6559, 0.8515], ["O", 0.2314, 0.3036, 0.7003], ["Hf", 0.7337, 0.1506, 0.7296], ["La", 0.4413, 0.4955, 0.7526], ["La", 0.366, 0.52, 0.6743], ["O", 0.0527, 0.0261, 0.7583], ["O", 0.4069, 0.0725, 0.7007], ["Hf", 0.1053, 0.585, 0.8778], ["Hf", 0.7477, 0.4798, 0.8655], ["La", 0.7905, 0.8841, 0.7701], ["O", 0.8167, 0.3492, 0.7857], ["O", 0.3043, 0.672, 0.9616], ["O", 0.8542, 0.6994, 0.8593], ["O", 0.5059, 0.0509, 0.6438], ["O", 0.5827, 0.6798, 0.7815], ["O", 0.7935, 0.6294, 0.9639], ["O", 0.9879, 0.009, 0.6445], ["O", 0.3076, 0.2594, 0.7583], ["La", 0.4107, 0.8894, 0.68], ["Hf", 0.878, 0.0627, 0.8465], ["O", 0.7671, 0.1909, 0.9072], ["O", 0.1451, 0.3946, 0.7539], ["Hf", 0.8223, 0.5411, 0.7817], ["Hf", 0.9936, 0.8649, 0.8828], ["Hf", 0.0389, 0.6733, 0.6638], ["O", 0.2949, 0.6614, 0.7009], ["O", 0.805, 0.4936, 0.9102], ["O", 0.0255, 0.1925, 0.8211], ["O", 0.5243, 0.9891, 0.9596], ["O", 0.5817, 0.5122, 0.876], ["O", 0.8633, 0.7806, 0.9179], ["La", 0.0093, 0.3978, 0.8141], ["La", 0.3328, 0.1357, 0.8694], ["Hf", 0.9571, 0.6749, 0.938], ["O", 0.7169, 0.285, 0.701], ["O", 0.7055, 0.4772, 0.8201], ["O", 0.0493, 0.037, 0.7023], ["La", 0.3701, 0.0874, 0.7483], ["Hf", 0.3545, 0.456, 0.8708], ["O", 0.1211, 0.8139, 0.9613], ["O", 0.6515, 0.7914, 0.9582], ["O", 0.2994, 0.7011, 0.9009], ["O", 0.043, 0.5991, 0.7893], ["O", 0.1787, 0.4612, 0.8601], ["La", 0.5167, 0.2479, 0.6673], ["O", 0.3507, 0.0774, 0.8018], ["O", 0.8539, 0.1978, 0.9603], ["O", 0.0528, 0.4562, 0.9136], ["La", 0.1175, 0.6044, 0.7359], ["O", 0.976, 0.5181, 0.9612], ["O", 0.4031, 0.5369, 0.9137], ["O", 0.8208, 0.7967, 0.7206], ["O", 0.1737, 0.3278, 0.645], ["La", 0.7802, 0.9917, 0.9303], ["O", 0.5863, 0.1078, 0.7592], ["Hf", 0.0271, 0.8652, 0.7295], ["O", 0.878, 0.6791, 0.6475], ["O", 0.5169, 0.98, 0.8383], ["O", 0.2946, 0.1414, 0.6445], ["La", 0.6073, 0.1863, 0.8083], ["La", 0.6549, 0.6681, 0.8292], ["O", 0.6761, 0.3264, 0.9597], ["O", 0.9242, 0.6433, 0.7417], ["Hf", 0.2389, 0.5234, 0.9333], ["O", 0.2253, 0.7396, 0.8471], ["O", 0.7894, 0.1797, 0.8434], ["O", 0.7289, 0.3468, 0.644], ["La", 0.209, 0.1779, 0.803], ["La", 0.3315, 0.8983, 0.9337], ["O", 0.6423, 0.9797, 0.7067], ["O", 0.4288, 0.0027, 0.8896], ["O", 0.0206, 0.4942, 0.6432], ["O", 0.116, 0.9747, 0.8461], ["Hf", 0.6328, 0.1061, 0.8756], ["O", 0.6519, 0.4667, 0.755], ["O", 0.7743, 0.9099, 0.8206], ["O", 0.6013, 0.2655, 0.8621], ["O", 0.5004, 0.4563, 0.6465], ["O", 0.0658, 0.7312, 0.8994], ["O", 0.1074, 0.8048, 0.6975], ["O", 0.8383, 0.1604, 0.6464], ["Hf", 0.875, 0.329, 0.6703], ["O", 0.1975, 0.3476, 0.9572], ["O", 0.8701, 0.1162, 0.7522], ["O", 0.6129, 0.8066, 0.6477], ["Hf", 0.0749, 0.2104, 0.7333], ["O", 0.0057, 0.04, 0.9573], ["La", 0.7424, 0.5483, 0.7097], ["Hf", 0.1516, 0.1592, 0.6666], ["Hf", 0.4235, 0.809, 0.8643], ["O", 0.9318, 0.4865, 0.8533], ["O", 0.6226, 0.9181, 0.8857], ["Hf", 0.1848, 0.159, 0.935], ["O", 0.5262, 0.5346, 0.7075], ["O", 0.8853, 0.7445, 0.7933], ["O", 0.1844, 0.8586, 0.7548], ["O", 0.9362, 0.233, 0.7026], ["O", 0.2136, 0.8004, 0.6419], ["O", 0.1727, 0.0071, 0.9081], ["O", 0.9251, 0.0101, 0.8844], ["Hf", 0.8328, 0.3438, 0.9371], ["La", 0.6323, 0.5999, 0.9272], ["O", 0.269, 0.2756, 0.8975], ["La", 0.7983, 0.9394, 0.6782], ["La", 0.1314, 0.8209, 0.8088], ["O", 0.3508, 0.3299, 0.8389], ["O", 0.9611, 0.5193, 0.6945]]}, "structure_after_r2scan": {"lattice_angstrom": [[9.567, 5.524, 0.0], [-9.567, 5.524, 0.0], [0.0, 0.0, 46.363]], "sites_fractional": [["Ga", 0.0019, 0.4949, 0.604], ["Ga", 0.1771, 0.8337, 0.6047], ["Ga", 0.9979, 0.9991, 0.6058], ["Ga", 0.1654, 0.3311, 0.6054], ["Ga", 0.3342, 0.6687, 0.5975], ["Ga", 0.328, 0.1623, 0.6046], ["Ga", 0.5072, 0.4945, 0.6082], ["Ga", 0.6603, 0.8285, 0.6092], ["Ga", 0.5036, 0.0101, 0.6069], ["Ga", 0.6809, 0.3356, 0.605], ["Ga", 0.8401, 0.6682, 0.6078], ["Ga", 0.8335, 0.1622, 0.6072], ["N", 0.1653, 0.6625, 0.5893], ["N", 0.3355, 0.0012, 0.5907], ["N", 0.1647, 0.1659, 0.5907], ["N", 0.3387, 0.5005, 0.5928], ["N", 0.5008, 0.8386, 0.5922], ["N", 0.5042, 0.3278, 0.5926], ["N", 0.67, 0.6658, 0.5939], ["N", 0.8279, 0.9931, 0.5925], ["N", 0.6725, 0.1668, 0.591], ["N", 0.8399, 0.505, 0.5909], ["N", 0.0067, 0.8351, 0.5928], ["N", 0.9996, 0.3282, 0.5911], ["Ga", 0.1646, 0.6661, 0.5477], ["Ga", 0.334, 0.0004, 0.5491], ["Ga", 0.1659, 0.1659, 0.5491], ["Ga", 0.3342, 0.498, 0.5491], ["Ga", 0.5031, 0.837, 0.5492], ["Ga", 0.5009, 0.3323, 0.5501], ["Ga", 0.6677, 0.6671, 0.5509], ["Ga", 0.8323, 0.9993, 0.5503], ["Ga", 0.6679, 0.1669, 0.5495], ["Ga", 0.8338, 0.5012, 0.5493], ["Ga", 0.0005, 0.8336, 0.5501], ["Ga", 0.9991, 0.3317, 0.5494], ["N", 0.0, 0.5, 0.5353], ["N", 0.1667, 0.8333, 0.5353], ["N", 0.0, 0.0, 0.5353], ["N", 0.1667, 0.3333, 0.5353], ["N", 0.3333, 0.6667, 0.5353], ["N", 0.3333, 0.1667, 0.5353], ["N", 0.5, 0.5, 0.5353], ["N", 0.6667, 0.8333, 0.5353], ["N", 0.5, 0.0, 0.5353], ["N", 0.6667, 0.3333, 0.5353], ["N", 0.8333, 0.6667, 0.5353], ["N", 0.8333, 0.1667, 0.5353], ["Ga", 0.0, 0.5, 0.4931], ["Ga", 0.1667, 0.8333, 0.4931], ["Ga", 0.0, 0.0, 0.4931], ["Ga", 0.1667, 0.3333, 0.4931], ["Ga", 0.3333, 0.6667, 0.4931], ["Ga", 0.3333, 0.1667, 0.4931], ["Ga", 0.5, 0.5, 0.4931], ["Ga", 0.6667, 0.8333, 0.4931], ["Ga", 0.5, 0.0, 0.4931], ["Ga", 0.6667, 0.3333, 0.4931], ["Ga", 0.8333, 0.6667, 0.4931], ["Ga", 0.8333, 0.1667, 0.4931], ["N", 0.1667, 0.6667, 0.4793], ["N", 0.3333, 1.0, 0.4793], ["N", 0.1667, 0.1667, 0.4793], ["N", 0.3333, 0.5, 0.4793], ["N", 0.5, 0.8333, 0.4793], ["N", 0.5, 0.3333, 0.4793], ["N", 0.6667, 0.6667, 0.4793], ["N", 0.8333, 1.0, 0.4793], ["N", 0.6667, 0.1667, 0.4793], ["N", 0.8333, 0.5, 0.4793], ["N", 0.0, 0.8333, 0.4793], ["N", 1.0, 0.3333, 0.4793], ["Ga", 0.1667, 0.6667, 0.4371], ["Ga", 0.3333, 1.0, 0.4371], ["Ga", 0.1667, 0.1667, 0.4371], ["Ga", 0.3333, 0.5, 0.4371], ["Ga", 0.5, 0.8333, 0.4371], ["Ga", 0.5, 0.3333, 0.4371], ["Ga", 0.6667, 0.6667, 0.4371], ["Ga", 0.8333, 1.0, 0.4371], ["Ga", 0.6667, 0.1667, 0.4371], ["Ga", 0.8333, 0.5, 0.4371], ["Ga", 0.0, 0.8333, 0.4371], ["Ga", 1.0, 0.3333, 0.4371], ["N", 0.0, 0.5, 0.4233], ["N", 0.1667, 0.8333, 0.4233], ["N", 0.0, 0.0, 0.4233], ["N", 0.1667, 0.3333, 0.4233], ["N", 0.3333, 0.6667, 0.4233], ["N", 0.3333, 0.1667, 0.4233], ["N", 0.5, 0.5, 0.4233], ["N", 0.6667, 0.8333, 0.4233], ["N", 0.5, 0.0, 0.4233], ["N", 0.6667, 0.3333, 0.4233], ["N", 0.8333, 0.6667, 0.4233], ["N", 0.8333, 0.1667, 0.4233], ["Ga", 0.0, 0.5, 0.3811], ["Ga", 0.1667, 0.8333, 0.3811], ["Ga", 0.0, 0.0, 0.3811], ["Ga", 0.1667, 0.3333, 0.3811], ["Ga", 0.3333, 0.6667, 0.3811], ["Ga", 0.3333, 0.1667, 0.3811], ["Ga", 0.5, 0.5, 0.3811], ["Ga", 0.6667, 0.8333, 0.3811], ["Ga", 0.5, 0.0, 0.3811], ["Ga", 0.6667, 0.3333, 0.3811], ["Ga", 0.8333, 0.6667, 0.3811], ["Ga", 0.8333, 0.1667, 0.3811], ["N", 0.1667, 0.6667, 0.3673], ["N", 0.3333, 1.0, 0.3673], ["N", 0.1667, 0.1667, 0.3673], ["N", 0.3333, 0.5, 0.3673], ["N", 0.5, 0.8333, 0.3673], ["N", 0.5, 0.3333, 0.3673], ["N", 0.6667, 0.6667, 0.3673], ["N", 0.8333, 1.0, 0.3673], ["N", 0.6667, 0.1667, 0.3673], ["N", 0.8333, 0.5, 0.3673], ["N", 0.0, 0.8333, 0.3673], ["N", 1.0, 0.3333, 0.3673], ["H", 0.3333, 1.0, 0.3453], ["H", 0.1667, 0.1667, 0.3453], ["H", 0.3333, 0.5, 0.3453], ["H", 0.5, 0.8333, 0.3453], ["H", 0.6667, 0.6667, 0.3453], ["H", 0.6667, 0.1667, 0.3453], ["H", 0.8333, 0.5, 0.3453], ["H", 0.0, 0.8333, 0.3453], ["H", 1.0, 0.3333, 0.3453], ["Ga", 0.9972, 0.505, 0.0004], ["Ga", 0.1585, 0.8326, 0.0006], ["Ga", 0.9982, 0.0054, 0.9968], ["Ga", 0.1669, 0.3349, 0.9973], ["Ga", 0.3309, 0.6736, 0.0006], ["Ga", 0.3323, 0.1645, 0.9989], ["Ga", 0.4979, 0.5001, 0.0083], ["Ga", 0.6612, 0.8299, 0.9967], ["Ga", 0.5061, 0.0024, 0.9982], ["Ga", 0.6694, 0.3343, 0.9983], ["Ga", 0.8283, 0.6642, 0.0021], ["Ga", 0.834, 0.1718, 0.9989], ["N", 0.1632, 0.6692, 0.0147], ["N", 0.3327, 0.9986, 0.0126], ["N", 0.1667, 0.1694, 0.0126], ["N", 0.3304, 0.5023, 0.0133], ["N", 0.5007, 0.8334, 0.0136], ["N", 0.4995, 0.3322, 0.013], ["N", 0.6634, 0.6686, 0.0148], ["N", 0.8297, 0.0001, 0.0116], ["N", 0.6677, 0.1691, 0.0139], ["N", 0.8301, 0.499, 0.0153], ["N", 0.9941, 0.8381, 0.0135], ["N", 0.0041, 0.3387, 0.0127], ["Ga", 0.1656, 0.6669, 0.0562], ["Ga", 0.3339, 0.9993, 0.0551], ["Ga", 0.166, 0.1667, 0.0549], ["Ga", 0.3302, 0.5, 0.0564], ["Ga", 0.5011, 0.8341, 0.0554], ["Ga", 0.5005, 0.3307, 0.0563], ["Ga", 0.6683, 0.6696, 0.0569], ["Ga", 0.8329, 0.9999, 0.0545], ["Ga", 0.6669, 0.1666, 0.0554], ["Ga", 0.8328, 0.4991, 0.0564], ["Ga", 0.9997, 0.8352, 0.0556], ["Ga", 0.0004, 0.3339, 0.0551], ["N", 0.0, 0.5, 0.0698], ["N", 0.1667, 0.8333, 0.0698], ["N", 0.0, 0.0, 0.0698], ["N", 0.1667, 0.3333, 0.0698], ["N", 0.3333, 0.6667, 0.0698], ["N", 0.3333, 0.1667, 0.0698], ["N", 0.5, 0.5, 0.0698], ["N", 0.6667, 0.8333, 0.0698], ["N", 0.5, 0.0, 0.0698], ["N", 0.6667, 0.3333, 0.0698], ["N", 0.8333, 0.6667, 0.0698], ["N", 0.8333, 0.1667, 0.0698], ["Ga", 0.0, 0.5, 0.112], ["Ga", 0.1667, 0.8333, 0.112], ["Ga", 0.0, 0.0, 0.112], ["Ga", 0.1667, 0.3333, 0.112], ["Ga", 0.3333, 0.6667, 0.112], ["Ga", 0.3333, 0.1667, 0.112], ["Ga", 0.5, 0.5, 0.112], ["Ga", 0.6667, 0.8333, 0.112], ["Ga", 0.5, 0.0, 0.112], ["Ga", 0.6667, 0.3333, 0.112], ["Ga", 0.8333, 0.6667, 0.112], ["Ga", 0.8333, 0.1667, 0.112], ["N", 0.1667, 0.6667, 0.1258], ["N", 0.3333, 1.0, 0.1258], ["N", 0.1667, 0.1667, 0.1258], ["N", 0.3333, 0.5, 0.1258], ["N", 0.5, 0.8333, 0.1258], ["N", 0.5, 0.3333, 0.1258], ["N", 0.6667, 0.6667, 0.1258], ["N", 0.8333, 1.0, 0.1258], ["N", 0.6667, 0.1667, 0.1258], ["N", 0.8333, 0.5, 0.1258], ["N", 0.0, 0.8333, 0.1258], ["N", 1.0, 0.3333, 0.1258], ["Ga", 0.1667, 0.6667, 0.1681], ["Ga", 0.3333, 1.0, 0.1681], ["Ga", 0.1667, 0.1667, 0.1681], ["Ga", 0.3333, 0.5, 0.1681], ["Ga", 0.5, 0.8333, 0.1681], ["Ga", 0.5, 0.3333, 0.1681], ["Ga", 0.6667, 0.6667, 0.1681], ["Ga", 0.8333, 1.0, 0.1681], ["Ga", 0.6667, 0.1667, 0.1681], ["Ga", 0.8333, 0.5, 0.1681], ["Ga", 0.0, 0.8333, 0.1681], ["Ga", 1.0, 0.3333, 0.1681], ["N", 0.0, 0.5, 0.1819], ["N", 0.1667, 0.8333, 0.1819], ["N", 0.0, 0.0, 0.1819], ["N", 0.1667, 0.3333, 0.1819], ["N", 0.3333, 0.6667, 0.1819], ["N", 0.3333, 0.1667, 0.1819], ["N", 0.5, 0.5, 0.1819], ["N", 0.6667, 0.8333, 0.1819], ["N", 0.5, 0.0, 0.1819], ["N", 0.6667, 0.3333, 0.1819], ["N", 0.8333, 0.6667, 0.1819], ["N", 0.8333, 0.1667, 0.1819], ["Ga", 0.0, 0.5, 0.2241], ["Ga", 0.1667, 0.8333, 0.2241], ["Ga", 0.0, 0.0, 0.2241], ["Ga", 0.1667, 0.3333, 0.2241], ["Ga", 0.3333, 0.6667, 0.2241], ["Ga", 0.3333, 0.1667, 0.2241], ["Ga", 0.5, 0.5, 0.2241], ["Ga", 0.6667, 0.8333, 0.2241], ["Ga", 0.5, 0.0, 0.2241], ["Ga", 0.6667, 0.3333, 0.2241], ["Ga", 0.8333, 0.6667, 0.2241], ["Ga", 0.8333, 0.1667, 0.2241], ["N", 0.1667, 0.6667, 0.2379], ["N", 0.3333, 1.0, 0.2379], ["N", 0.1667, 0.1667, 0.2379], ["N", 0.3333, 0.5, 0.2379], ["N", 0.5, 0.8333, 0.2379], ["N", 0.5, 0.3333, 0.2379], ["N", 0.6667, 0.6667, 0.2379], ["N", 0.8333, 1.0, 0.2379], ["N", 0.6667, 0.1667, 0.2379], ["N", 0.8333, 0.5, 0.2379], ["N", 0.0, 0.8333, 0.2379], ["N", 1.0, 0.3333, 0.2379], ["H", 0.3333, 1.0, 0.2599], ["H", 0.1667, 0.1667, 0.2599], ["H", 0.3333, 0.5, 0.2599], ["H", 0.5, 0.8333, 0.2599], ["H", 0.6667, 0.6667, 0.2599], ["H", 0.6667, 0.1667, 0.2599], ["H", 0.8333, 0.5, 0.2599], ["H", 0.0, 0.8333, 0.2599], ["H", 1.0, 0.3333, 0.2599], ["O", 0.3292, 0.1612, 0.9592], ["O", 0.4626, 0.6674, 0.8515], ["O", 0.2268, 0.3146, 0.7004], ["Hf", 0.7342, 0.1724, 0.7332], ["La", 0.4322, 0.5041, 0.7521], ["La", 0.3588, 0.5267, 0.6738], ["O", 0.0437, 0.0202, 0.7596], ["O", 0.3924, 0.087, 0.7009], ["Hf", 0.1112, 0.5866, 0.8766], ["Hf", 0.7564, 0.489, 0.8648], ["La", 0.7827, 0.8905, 0.7691], ["O", 0.8048, 0.3441, 0.7779], ["O", 0.3047, 0.6732, 0.9616], ["O", 0.8655, 0.7066, 0.8574], ["O", 0.504, 0.0537, 0.6448], ["O", 0.5725, 0.6855, 0.7811], ["O", 0.7972, 0.6327, 0.9638], ["O", 0.9896, 0.0165, 0.6453], ["O", 0.2759, 0.263, 0.7579], ["La", 0.4052, 0.9021, 0.683], ["Hf", 0.8527, 0.0541, 0.8486], ["O", 0.7749, 0.1969, 0.9058], ["O", 0.1352, 0.4071, 0.7548], ["Hf", 0.8134, 0.542, 0.7792], ["Hf", 0.0004, 0.8697, 0.8821], ["Hf", 0.0416, 0.6778, 0.6641], ["O", 0.292, 0.6697, 0.701], ["O", 0.8072, 0.4966, 0.91], ["O", 0.0129, 0.1923, 0.8249], ["O", 0.5184, 0.9917, 0.9597], ["O", 0.5942, 0.5282, 0.8755], ["O", 0.8666, 0.7841, 0.917], ["La", 0.9837, 0.3821, 0.8111], ["La", 0.3387, 0.1403, 0.8688], ["Hf", 0.9593, 0.6772, 0.9372], ["O", 0.7134, 0.2968, 0.7019], ["O", 0.7087, 0.473, 0.819], ["O", 0.0498, 0.0482, 0.7039], ["La", 0.3541, 0.0951, 0.7488], ["Hf", 0.3651, 0.4661, 0.8707], ["O", 0.1203, 0.8154, 0.9614], ["O", 0.6603, 0.8022, 0.9574], ["O", 0.3075, 0.7097, 0.9], ["O", 0.0262, 0.5957, 0.7891], ["O", 0.1885, 0.467, 0.8616], ["La", 0.5166, 0.2577, 0.6674], ["O", 0.3424, 0.0904, 0.801], ["O", 0.8543, 0.1982, 0.9597], ["O", 0.0561, 0.4636, 0.9136], ["La", 0.1118, 0.6069, 0.7363], ["O", 0.9776, 0.5196, 0.961], ["O", 0.4107, 0.5452, 0.9139], ["O", 0.8167, 0.8064, 0.7198], ["O", 0.1727, 0.3293, 0.6448], ["La", 0.7936, 0.9968, 0.9287], ["O", 0.5681, 0.1093, 0.7592], ["Hf", 0.0216, 0.8691, 0.7292], ["O", 0.8795, 0.6777, 0.6472], ["O", 0.5031, 0.9945, 0.8374], ["O", 0.2945, 0.1476, 0.6444], ["La", 0.5935, 0.1965, 0.8072], ["La", 0.6565, 0.6703, 0.8277], ["O", 0.6795, 0.3292, 0.9594], ["O", 0.9159, 0.6486, 0.7404], ["Hf", 0.2435, 0.5294, 0.9324], ["O", 0.2286, 0.7417, 0.8456], ["O", 0.7782, 0.1868, 0.8395], ["O", 0.7271, 0.3509, 0.644], ["La", 0.1948, 0.1826, 0.8053], ["La", 0.3292, 0.8996, 0.933], ["O", 0.6421, 0.999, 0.7097], ["O", 0.4409, 0.0026, 0.8899], ["O", 0.0203, 0.4961, 0.6436], ["O", 0.1237, 0.9773, 0.8461], ["Hf", 0.6379, 0.1217, 0.8742], ["O", 0.6378, 0.4694, 0.7537], ["O", 0.7778, 0.911, 0.8199], ["O", 0.6011, 0.2778, 0.8634], ["O", 0.4998, 0.4627, 0.6469], ["O", 0.0716, 0.7354, 0.8993], ["O", 0.1062, 0.8141, 0.6968], ["O", 0.8375, 0.167, 0.6468], ["Hf", 0.8717, 0.3348, 0.6716], ["O", 0.2007, 0.3531, 0.9568], ["O", 0.872, 0.1295, 0.7541], ["O", 0.622, 0.8172, 0.6481], ["Hf", 0.0773, 0.219, 0.735], ["O", 0.0111, 0.046, 0.9569], ["La", 0.7346, 0.5607, 0.708], ["Hf", 0.1529, 0.1646, 0.6674], ["Hf", 0.4237, 0.8202, 0.8623], ["O", 0.9357, 0.4874, 0.8532], ["O", 0.6596, 0.9459, 0.8765], ["Hf", 0.1922, 0.1649, 0.9343], ["O", 0.5195, 0.5462, 0.7071], ["O", 0.8709, 0.741, 0.7921], ["O", 0.1789, 0.8589, 0.7547], ["O", 0.9306, 0.2403, 0.7035], ["O", 0.2177, 0.7995, 0.6419], ["O", 0.1808, 0.0119, 0.9081], ["O", 0.9362, 0.0173, 0.8842], ["Hf", 0.836, 0.3464, 0.9363], ["La", 0.6365, 0.5993, 0.9266], ["O", 0.285, 0.2848, 0.8982], ["La", 0.7964, 0.9622, 0.6799], ["La", 0.1189, 0.8195, 0.808], ["O", 0.3561, 0.3365, 0.8392], ["O", 0.9614, 0.5255, 0.6946]]}, "definitions": "The barrier for holes is the channel's valence edge less the insulator's, and that for electrons is the insulator's conduction edge less the channel's. By our own rule, the glass's valence edge passes over one filled level for every 20 anions, which in oxides usually puts it 0.2 to 0.7 eV under the highest, and with nitrogen can put it further. Its conduction edge passes over up to as many empty levels that are spread over fewer than ten atoms.", "run_times": ["r²SCAN and HSE06 on the channel's crystal (4 atoms): 11 s on 16 vCPUs (Intel Xeon).", "melt, quench and vibrations of the glass with PET-MAD, 6 runs (99 atoms): 818 to 2,254 s each on 4 vCPUs (AMD EPYC, Intel Xeon).", "r²SCAN relaxation of the glass in the DFT code, 6 runs (99 atoms): 129 to 934 s each on 16 vCPUs (AMD EPYC, Intel Xeon).", "levels of the glass in the DFT code, once with HSE06 and twice with dielectric-dependent PBE0, 6 runs (99 atoms): 466 to 1,230 s each on 16 vCPUs (AMD EPYC, Intel Xeon).", "melt and quench of the insulator on the channel with PET-MAD, 10 runs (276 atoms): 660 to 1,220 s each on 16 vCPUs (AMD EPYC, Intel Xeon).", "r²SCAN relaxation of the stack in the DFT code, 10 runs (366 atoms): 418 to 2,090 s each on 16 vCPUs (AMD EPYC, Intel Xeon)."]}